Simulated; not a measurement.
{"series": "Crystals in Pnma with 4 As, 4 Ni and 4 X in the primitive cell: Hall coefficients", "what_changes": "the element X, and at times its site or the structure's type", "about": "These values are gathered from the members' own records, and the series may have further members that aren't given here. A pair of members is compared in the methods that have both. The methods disagree on it if two put it in opposite orders, each by more than any stated margin, and it's otherwise too close to tell if one is within that margin. Signs are counted likewise. A percentage is null where the mean size is within the margin. Agreement between methods doesn't show that they're right.", "quantities": [{"quantity": "the mean weak-field Hall coefficient at 295 K, for equal mean free paths, in 1e-10 m³/C", "methods_and_checks": ["Plane-wave PAW DFT, on perfect crystals at zero pressure, some of which may really be disordered, or stable only at another pressure or temperature. The main method is r²SCAN. Every method takes the main one's 0 K lattice. The transport is semiclassical, and the scattering isn't calculated: all states are assumed to have equal paths. The mean is a third of the Hall tensor's trace, and is negative for electrons. Our Hall coefficients missed their lab check, which was fixed beforehand for equal paths. In 15 nonmagnetic compounds at room temperature, two of them silicides and none an aluminide, the main method's differed from the measured ones by a median 59%, with one sign wrong, and 5 of 14 elements' signs were wrong too. For equal times the compounds' differed by 57%, with no sign wrong. With the phonons' own scattering they differed by 39%, with no sign wrong, in the 14 that gave a value. Most of the measurements are of films or were read off figures, and three doubtful ones were left out. Other studies of three of our worst misses, which we looked for only afterwards, differ from those used by up to tenfold and lie nearer to ours, so these figures may overstate our errors up to twofold."], "members": [{"member": "TiNiAs (Pnma)", "note": "In HSE06 the program warned of a possible lower state, with a gap or unpaired spins, though true metals can get that warning too. None was searched for. For a field along at least one axis, the Hall coefficient's sign depends on the scattering. In r²SCAN its bands' parts of the mean Hall coefficient for equal paths nearly cancel, so unequal scattering could change even its sign.", "r²SCAN": 1.07, "PBEsol": 0.461, "LAK": 1.61, "HSE06": 3.5, "r²SCAN with spin–orbit coupling": 1.14}, {"member": "NbNiAs (Pnma)", "note": "In r²SCAN its bands' parts of the mean Hall coefficient for equal paths nearly cancel, so unequal scattering could change even its sign.", "r²SCAN": 16.2, "PBEsol": 14.3, "LAK": 17.3, "HSE06": 20.5, "r²SCAN with spin–orbit coupling": 16.8}, {"member": "TaNiAs (Pnma)", "note": "For a field along at least one axis, the Hall coefficient's sign depends on the scattering. In r²SCAN its bands' parts of the mean Hall coefficient for equal paths nearly cancel, so unequal scattering could change even its sign.", "r²SCAN": 23.4, "PBEsol": 22.1, "LAK": 24.9, "HSE06": 31.9, "r²SCAN with spin–orbit coupling": 42.5}], "agreement": {"margin": 0.05, "all methods": {"on_each_member's_sign": {"agree": 3, "disagree": 0}, "on_each_pair's_order": {"agree": 3, "disagree": 0}}, "PBEsol against r²SCAN": {"on_each_member's_sign": {"agree": 3, "disagree": 0}, "on_each_pair's_order": {"agree": 3, "disagree": 0}, "mean_difference": -1.27, "mean_absolute_difference_as_percent_of_the_mean_size": 9.4, "mean_absolute_difference_in_changes_between_members_as_percent_of_their_mean_size": 5.8}, "LAK against r²SCAN": {"on_each_member's_sign": {"agree": 3, "disagree": 0}, "on_each_pair's_order": {"agree": 3, "disagree": 0}, "mean_difference": 1.05, "mean_absolute_difference_as_percent_of_the_mean_size": 7.7, "mean_absolute_difference_in_changes_between_members_as_percent_of_their_mean_size": 4.3}, "HSE06 against r²SCAN": {"on_each_member's_sign": {"agree": 3, "disagree": 0}, "on_each_pair's_order": {"agree": 3, "disagree": 0}, "mean_difference": 5.08, "mean_absolute_difference_as_percent_of_the_mean_size": 37.4, "mean_absolute_difference_in_changes_between_members_as_percent_of_their_mean_size": 27.2}, "r²SCAN with spin–orbit coupling against r²SCAN": {"on_each_member's_sign": {"agree": 3, "disagree": 0}, "on_each_pair's_order": {"agree": 3, "disagree": 0}, "mean_difference": 6.59, "mean_absolute_difference_as_percent_of_the_mean_size": 48.6, "mean_absolute_difference_in_changes_between_members_as_percent_of_their_mean_size": 85.2}}}, {"quantity": "the mean weak-field Hall coefficient at 295 K, for equal relaxation times, in 1e-10 m³/C", "methods_and_checks": ["Plane-wave PAW DFT, on perfect crystals at zero pressure, some of which may really be disordered, or stable only at another pressure or temperature. The main method is r²SCAN. Every method takes the main one's 0 K lattice. The transport is semiclassical, and the scattering isn't calculated: all states are assumed to have equal times. The mean is a third of the Hall tensor's trace, and is negative for electrons. Our Hall coefficients missed their lab check, which was fixed beforehand for equal paths. In 15 nonmagnetic compounds at room temperature, two of them silicides and none an aluminide, the main method's differed from the measured ones by a median 59%, with one sign wrong, and 5 of 14 elements' signs were wrong too. For equal times the compounds' differed by 57%, with no sign wrong. With the phonons' own scattering they differed by 39%, with no sign wrong, in the 14 that gave a value. Most of the measurements are of films or were read off figures, and three doubtful ones were left out. Other studies of three of our worst misses, which we looked for only afterwards, differ from those used by up to tenfold and lie nearer to ours, so these figures may overstate our errors up to twofold."], "members": [{"member": "TiNiAs (Pnma)", "note": "In HSE06 the program warned of a possible lower state, with a gap or unpaired spins, though true metals can get that warning too. None was searched for. For a field along at least one axis, the Hall coefficient's sign depends on the scattering. In r²SCAN its bands' parts of the mean Hall coefficient for equal paths nearly cancel, so unequal scattering could change even its sign.", "r²SCAN": 1.28, "PBEsol": -0.247, "LAK": 2.48, "HSE06": 5.34, "r²SCAN with spin–orbit coupling": 1.6}, {"member": "NbNiAs (Pnma)", "note": "In r²SCAN its bands' parts of the mean Hall coefficient for equal paths nearly cancel, so unequal scattering could change even its sign.", "r²SCAN": 7.17, "PBEsol": 7.35, "LAK": 7.39, "HSE06": 8.41, "r²SCAN with spin–orbit coupling": 5.56}, {"member": "TaNiAs (Pnma)", "note": "For a field along at least one axis, the Hall coefficient's sign depends on the scattering. In r²SCAN its bands' parts of the mean Hall coefficient for equal paths nearly cancel, so unequal scattering could change even its sign.", "r²SCAN": 20.1, "PBEsol": 20.5, "LAK": 20.9, "HSE06": 25.3, "r²SCAN with spin–orbit coupling": -5.95}], "agreement": {"margin": 0.05, "all methods": {"on_each_member's_sign": {"agree": 1, "disagree": 2}, "on_each_pair's_order": {"agree": 1, "disagree": 2}}, "PBEsol against r²SCAN": {"on_each_member's_sign": {"agree": 2, "disagree": 1}, "on_each_pair's_order": {"agree": 3, "disagree": 0}, "mean_difference": -0.316, "mean_absolute_difference_as_percent_of_the_mean_size": 7.4, "mean_absolute_difference_in_changes_between_members_as_percent_of_their_mean_size": 10.2}, "LAK against r²SCAN": {"on_each_member's_sign": {"agree": 3, "disagree": 0}, "on_each_pair's_order": {"agree": 3, "disagree": 0}, "mean_difference": 0.74, "mean_absolute_difference_as_percent_of_the_mean_size": 7.8, "mean_absolute_difference_in_changes_between_members_as_percent_of_their_mean_size": 5.2}, "HSE06 against r²SCAN": {"on_each_member's_sign": {"agree": 3, "disagree": 0}, "on_each_pair's_order": {"agree": 3, "disagree": 0}, "mean_difference": 3.5, "mean_absolute_difference_as_percent_of_the_mean_size": 36.8, "mean_absolute_difference_in_changes_between_members_as_percent_of_their_mean_size": 21.0}, "r²SCAN with spin–orbit coupling against r²SCAN": {"on_each_member's_sign": {"agree": 2, "disagree": 1}, "on_each_pair's_order": {"agree": 1, "disagree": 2}, "mean_difference": -9.11, "mean_absolute_difference_as_percent_of_the_mean_size": 98.0, "mean_absolute_difference_in_changes_between_members_as_percent_of_their_mean_size": 140.1}}}, {"quantity": "the transverse magnetoresistance at 295 K, in 10 T and for a path of 10 nm, in %", "methods_and_checks": ["Plane-wave PAW DFT, on perfect crystals at zero pressure, some of which may really be disordered, or stable only at another pressure or temperature. The main method is r²SCAN. Every method takes the main one's 0 K lattice. The transport is semiclassical, and the scattering isn't calculated: all states are assumed to have equal paths. It's a mean over three axes at right angles, and has no lab check."], "members": [{"member": "TiNiAs (Pnma)", "note": "In HSE06 the program warned of a possible lower state, with a gap or unpaired spins, though true metals can get that warning too. None was searched for.", "r²SCAN": 2.6, "PBEsol": 2.7, "LAK": 2.4, "HSE06": 2.4, "r²SCAN with spin–orbit coupling": 3.2}, {"member": "NbNiAs (Pnma)", "r²SCAN": 7.8, "PBEsol": 7.6, "LAK": 7.8, "HSE06": 8.7, "r²SCAN with spin–orbit coupling": 8.0}, {"member": "TaNiAs (Pnma)", "r²SCAN": 8.2, "PBEsol": 8.1, "LAK": 8.2, "HSE06": 9.2, "r²SCAN with spin–orbit coupling": 8.0}], "agreement": {"margin": 0.01, "all methods": {"on_each_member's_sign": {"agree": 3, "disagree": 0}, "on_each_pair's_order": {"agree": 2, "disagree": 0, "too_close_to_tell": 1}}, "PBEsol against r²SCAN": {"on_each_member's_sign": {"agree": 3, "disagree": 0}, "on_each_pair's_order": {"agree": 3, "disagree": 0}, "mean_difference": -0.0667, "mean_absolute_difference_as_percent_of_the_mean_size": 2.2, "mean_absolute_difference_in_changes_between_members_as_percent_of_their_mean_size": 5.4}, "LAK against r²SCAN": {"on_each_member's_sign": {"agree": 3, "disagree": 0}, "on_each_pair's_order": {"agree": 3, "disagree": 0}, "mean_difference": -0.0667, "mean_absolute_difference_as_percent_of_the_mean_size": 1.1, "mean_absolute_difference_in_changes_between_members_as_percent_of_their_mean_size": 3.6}, "HSE06 against r²SCAN": {"on_each_member's_sign": {"agree": 3, "disagree": 0}, "on_each_pair's_order": {"agree": 3, "disagree": 0}, "mean_difference": 0.567, "mean_absolute_difference_as_percent_of_the_mean_size": 11.3, "mean_absolute_difference_in_changes_between_members_as_percent_of_their_mean_size": 21.4}, "r²SCAN with spin–orbit coupling against r²SCAN": {"on_each_member's_sign": {"agree": 3, "disagree": 0}, "on_each_pair's_order": {"agree": 2, "disagree": 0, "too_close_to_tell": 1}, "mean_difference": 0.2, "mean_absolute_difference_as_percent_of_the_mean_size": 5.4, "mean_absolute_difference_in_changes_between_members_as_percent_of_their_mean_size": 14.3}}}]}